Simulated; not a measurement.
{"formula": "HfZrAuN", "space_group": "Cmcm", "property": "relaxed structure and formation energy", "method": {"name": "r²SCAN", "program": "our DFT code", "known_error": "On compounds other than oxides and halides in our tests, it missed measured formation enthalpies by 0.06 eV per atom and volumes by 1.6% on average. Its competing phases and elements may have used any of our builds. Put on one zero, their energies agreed within 0.13 meV per atom in nine of ten, but about one magnetic run in fifty ended in another state."}, "notes": ["A learned potential took the relaxation's first steps, and DFT finished it. No distortion of lower symmetry was looked for, except any that an order of spins or orbitals brings, so the crystal may be unstable against one.", "The values with spin–orbit coupling rest on a further run, with no atom moved. All the others leave it out. In our tests on six compounds, our DFT code and VASP differed by 0.01 eV per atom on average in the coupling's effect on the formation energy.", "The hull is built from a list of measured and predicted phases of these elements, in the same method. Most of those were relaxed by a learned potential and then loosely by DFT, which in a few left the potential's cell as it was.", "In our tests the cohesive energies of 22 transition metals missed by 0.4 eV per atom on average, and a compound carries its elements' errors in proportion.", "The states at the Fermi level are averaged over about 0.1 eV.", "The formation energy is relative to hcp Hf, ω-Zr (lower in r²SCAN than its usual form), fcc Au and N₂ molecules.", "Our list of phases has no other structure of this formula, so none was compared."], "structure": {"cell": {"a": 3.247, "b": 17.19, "c": 4.515}, "sites": [["Hf", "4c", 0, 0.2115, 0.25], ["Zr", "4c", 0, 0.3927, 0.25], ["Au", "4c", 0, 0.0466, 0.25], ["N", "4c", 0, 0.7998, 0.25]], "relaxed_in": "r²SCAN", "before_relaxation": {"source": "a calculated one from the Open Quantum Materials Database", "space_group": "Cmcm", "cell": {"a": 3.246, "b": 17.263, "c": 4.542}, "sites": [["Hf", "4c", 0, 0.2121, 0.25], ["Zr", "4c", 0, 0.3928, 0.25], ["Au", "4c", 0, 0.0472, 0.25], ["N", "4c", 0, 0.799, 0.25]]}}, "values": {"formation_energy_eV_per_atom": -1.311, "energy_above_hull_meV_per_atom": 0, "cohesive_energy_eV_per_atom": 6.38, "band_gap_eV": 0.0, "states_at_fermi_level_per_eV_per_atom": 0.28, "unenhanced_sommerfeld_coefficient_mJ_per_K2_per_mol_of_atoms": 0.67, "density_g_per_cm3": 12.67, "volume_Å3_per_atom": 15.75, "magnetic_order": "none", "formation_energy_with_spin_orbit_eV_per_atom": -1.33, "band_gap_with_spin_orbit_eV": 0.0, "states_at_fermi_level_with_spin_orbit_per_eV_per_atom": 0.29, "dimensions_of_bonding": 3, "is_polar": false, "nearest_neighbours_Å": {"Hf–N": 2.22, "Zr–N": 2.28, "Au–Au": 2.77}, "neighbours": {"Hf": "4 N (2 at 2.22 and 2 at 2.27 Å), 1 Au at 2.83 Å, 6 Hf (4 at 3.08 and 2 at 3.25 Å) and 5 Zr (1 at 3.11 and 4 at 3.31 Å)", "Zr": "2 N at 2.28 Å (91° apart), 6 Au (4 at 2.97 and 2 at 3.10 Å), 5 Hf (1 at 3.11 and 4 at 3.31 Å) and 2 Zr at 3.25 Å", "Au": "4 Au (2 at 2.77 and 2 at 3.25 Å), 1 Hf at 2.83 Å and 6 Zr (4 at 2.97 and 2 at 3.10 Å)", "N": "4 Hf (2 at 2.22 and 2 at 2.27 Å) and 2 Zr at 2.28 Å [NHf₄Zr₂ octahedron, angles 87 to 94°]"}, "lowest_mixture_of_other_formulas": [{"formula": "Hf2AuN", "space_group": "Cmcm", "share_of_atoms": 0.5, "formation_energy_eV_per_atom": -1.276, "structure_is_from": "Alexandria"}, {"formula": "Zr2AuN", "space_group": "Cmcm", "share_of_atoms": 0.5, "formation_energy_eV_per_atom": -1.321, "structure_is_from": "Alexandria"}], "energy_above_that_mixture_meV_per_atom": -12}, "notes_on_the_results": {"notes": ["Through its 4 N, Hf shares edges with 4 Hf, and corners with 4 Hf (Hf–N–Hf 94 to 170°). That count leaves out Zr and Au.", "No lower state came from starting with parallel spins.", "Its electrons could fill whole bands, but these overlap the next by at least 0.84 eV."]}, "run_times": {"relaxation_and_ground_state": ["The learned potential PET-MAD, first guess at the structure, which DFT may not use (8 atoms): 13 s on 4 vCPUs (Intel Xeon).", "Our DFT code, r²SCAN single point, 5 runs (8 atoms): from 10 s (80 k-points, spin-polarised) to 26 s (825 k-points) on 4 vCPUs (AMD EPYC), summing to 88 s.", "Our DFT code, r²SCAN relaxation (8 atoms, 336 k-points, 6 steps): 11 s on 16 vCPUs (AMD EPYC).", "Our DFT code, r²SCAN single point with band energies (8 atoms, 384 k-points, bands at 292 k-points): 9 s on 16 vCPUs (AMD EPYC).", "Our DFT code, r²SCAN single point with density of states (8 atoms, 189 k-points, 1,512-point k-mesh for the density of states): 10 s on 16 vCPUs (AMD EPYC).", "Our DFT code, r²SCAN+SOC single point with density of states (8 atoms, 189 k-points, 1,512-point k-mesh for the density of states): 30 s on 16 vCPUs (AMD EPYC).", "Together these used 23 vCPU-minutes."]}}